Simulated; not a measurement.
{"formula": "C18H16O4", "space_group": "P-1", "property": "refractive index and optical absorption", "method": {"name": "r²SCAN+rVV10 by independent particles, moved to HSE06's gap, without excitons, local fields, phonons or spin–orbit coupling", "program": "dft", "known_error": "In our tests on three crystals of molecules or rare-gas atoms the refractive index was 6 to 9% too high, partly because their relaxed cells are denser than the measured ones."}, "notes": ["Local fields, which are strong in a molecule or a molecular ion, would lower the index most along its bonds, and can halve the birefringence, though they hardly changed a carbonate's.", "The onsets rest on HSE06's gap, which is too narrow in such crystals, and leave out excitons, which lower a real edge and so take back much of that error, or reverse it. In our two tests, that gap lay 0.3 and 0.4 eV above the measured edge of absorption.", "Coordinates of k are in the reciprocal axes of the conventional cell.", "The remaining notes are on the crystal's structure and ground state.", "In a crystal of molecules, the gap in r²SCAN+rVV10 was typically 35 to 45% narrower than by G₀W₀ in our tests."], "caution": "The crystal's structure or ground state is in some doubt; see the notes after the results.", "structure": {"cell": {"a": 7.647, "b": 10.219, "c": 10.315, "alpha": 107.54, "beta": 108.33, "gamma": 100.2}, "sites": [["C", "2i", 0.0574, 0.2428, 0.1889], ["C", "2i", 0.0789, 0.2687, 0.0702], ["C", "2i", 0.1557, 0.1592, 0.2505], ["C", "2i", 0.1601, 0.7378, 0.4457], ["C", "2i", 0.2003, 0.2103, 0.0081], ["C", "2i", 0.192, 0.8859, 0.4983], ["C", "2i", 0.2259, 0.2333, 0.8775], ["C", "2i", 0.1959, 0.6702, 0.3219], ["C", "2i", 0.2663, 0.3861, 0.8865], ["C", "2i", 0.2534, 0.9662, 0.4247], ["C", "2i", 0.2699, 0.0921, 0.1852], ["C", "2i", 0.2813, 0.124, 0.4759], ["C", "2i", 0.2911, 0.1231, 0.0659], ["C", "2i", 0.2637, 0.7505, 0.2509], ["C", "2i", 0.2883, 0.8984, 0.2996], ["C", "2i", 0.3273, 0.5308, 0.7552], ["C", "2i", 0.3977, 0.5205, 0.6327], ["C", "2i", 0.3527, -0.0222, 0.215], ["H", "2i", -0.0038, 0.6636, 0.9729], ["H", "2i", 0.0335, 0.7112, 0.7605], ["H", "2i", 0.0957, 0.1712, 0.7765], ["H", "2i", 0.1065, 0.6758, 0.5015], ["H", "2i", 0.1682, 0.9391, 0.5965], ["H", "2i", 0.1901, 0.556, 0.7326], ["H", "2i", 0.1714, 0.5548, 0.2799], ["H", "2i", 0.2679, 0.1662, 0.5814], ["H", "2i", 0.2907, 0.4403, 0.5268], ["H", "2i", 0.342, 0.193, 0.8571], ["H", "2i", 0.295, 0.6988, 0.1562], ["H", "2i", 0.38, 0.0723, 0.0163], ["H", "2i", 0.4277, 0.6247, 0.6227], ["H", "2i", 0.4219, 0.1838, 0.4858], ["H", "2i", 0.4316, 0.6119, 0.8609], ["H", "2i", 0.5312, 0.491, 0.6573], ["O", "2i", 0.1329, 0.1549, 0.3741], ["O", "2i", 0.2711, 0.4902, 0.9843], ["O", "2i", 0.2957, 0.392, 0.7666], ["O", "2i", 0.5384, 0.0627, 0.8428]], "relaxed_in": "r²SCAN+rVV10", "starting_structure": "a measured one from the Crystallography Open Database"}, "values": {"refractive_index_at_long_wavelengths": 1.77, "electronic_permittivity": 3.13, "refractive_index_at_589_nm": 1.83, "refractive_index_at_589_nm_by_polarisation": {"at 49° from a": 1.58, "at 43° from a": 1.92, "at 29° from c": 1.96}, "birefringence_at_long_wavelengths": 0.326, "birefringence_at_589_nm": 0.376, "abbe_number": 17, "onset_of_direct_absorption_at_1_per_μm_eV": 3.57, "onset_above_band_gap_eV": 0.25, "onset_of_direct_absorption_at_10_per_μm_eV": 3.62, "direct_absorption_at_589_nm_per_μm": 0, "efficiency_of_an_ideal_solar_cell_0.5_μm_thick_by_direct_absorption_percent": 1.2}, "ground_state": {"method": "r²SCAN+rVV10", "program": "dft", "energy_above_hull_meV_per_atom": 197, "magnetic_order": "none"}, "notes_on_the_results": {"notes": ["Every transition is moved up by 0.78 eV, which makes the least direct gap 3.35 eV, as in HSE06. The band gap in HSE06 is 3.32 eV, and without phonons nothing is absorbed between the two.", "The transition across r²SCAN+rVV10's least direct gap, at the zone-boundary point k = (0.5, 0, −0.5), is forbidden or nearly so: its Kane energy 2|p|²/m is under 0.01 eV. The first transition at that point whose mean Kane energy is 1 eV or more lies 1.24 eV higher.", "Some polarisation reaches 1 per μm at 3.39 eV, and each has done so by 4.08 eV. But they don't all reach it at once until 4.24 eV.", "Up to 10 eV, the mean ε₂, smoothed by 0.1 eV, has 5 peaks, of which the lowest in energy and the most prominent are 1.7 at 3.7 eV, 2.5 at 4.5 eV, 3.2 at 5.6 eV and 4.2 at 6.3 eV.", "The remaining notes are on the crystal's structure and ground state.", "The crystal's relaxation moved far from the starting structure.", "Its volume ends 7% smaller than in the measured structure from which it began. The calculation leaves out thermal and zero-point expansion."]}, "run_times": {"this_property": ["HSE06 single point with band energies (76 atoms, 18 k-points, bands at 6 k-points): 40 s on 32 vCPUs (Intel Xeon).", "r²SCAN+rVV10 single point with independent-particle optics (76 atoms, 36 k-points, 287 bands, k·p interpolation between the k-points): 44 s on 16 vCPUs (AMD EPYC).", "r²SCAN+rVV10 single point with independent-particle optics (76 atoms, 36 k-points, 1 k-point for the optics, 104 empty bands): 79 s on 16 vCPUs (Intel Xeon).", "Together these used 54 vCPU-minutes."]}}